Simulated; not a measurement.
{"formula": "SnNTe", "space_group": "P2_1/c", "property": "Bader charges", "method": {"name": "r²SCAN+rVV10, with Bader's analysis of the density", "program": "our DFT code", "known_error": "In our tests on over 100 crystals, our DFT code's and VASP's mean charges of an element differed by 0.01 e in the median, and by about 0.3 e at most, in perchlorates, where our DFT code's match a calculation with all the electrons."}, "notes": ["A Bader charge is not an oxidation state: in a salt it's usually smaller, and in an alloy it also counts how the atoms share the space.", "Our own script averages the atoms' charges, and gives any maximum of the density on a bond between two like atoms of a non-metal or metalloid to those atoms.", "The values leave out spin–orbit coupling.", "The remaining notes are on the crystal's structure and ground state.", "Without spin–orbit coupling, a narrow gap in r²SCAN+rVV10 of a compound of Sb, Te, Hg or Tl can be too wide as well as too narrow.", "With spin–orbit coupling a gap in r²SCAN+rVV10 is usually too narrow, so it needn't be nearer the real one than the gap without."], "values": {"mean_charges_e": {"Sn": 0.69, "N": -0.03, "Te": -0.67}, "mean_basin_volumes_Å3": {"Sn": 28.3, "N": 18.9, "Te": 42.5}}, "structure": {"cell": {"a": 9.762, "b": 4.502, "c": 9.012, "beta": 102.69}, "sites": [["Sn", "4e", 0.1399, 0.2483, 0.4075], ["N", "4e", 0.4854, 0.0978, 0.9638], ["Te", "4e", 0.1641, 0.7505, 0.164]], "relaxed_in": "r²SCAN+rVV10", "starting_structure": "a calculated one from the Alexandria database"}, "ground_state": {"method": "r²SCAN+rVV10", "program": "our DFT code", "energy_above_hull_meV_per_atom": 77, "magnetic_order": "none"}, "notes_on_the_results": {"notes": ["The basins leave out 7% of the cell, where the density is under 0.001 electrons per bohr³."]}, "run_times": {"this_property": ["Our DFT code, r²SCAN+rVV10 single point with Bader charges (12 atoms, 100 k-points): 15 s on 16 vCPUs (AMD EPYC)."]}}